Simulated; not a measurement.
{"material": "amorphous SiO₂/largely crystalline HfO₂ with an oxide layer of 50% Gd and 50% La", "family": "dipole layers between amorphous silica and largely crystalline hafnia", "design": {"dopant": "La", "codopant": "Gd", "share": 50}, "added_cations_1e14_per_cm2": {"Gd": 3.63, "La": 3.63}, "method": "Learned potentials made this structure. NEP89 quenched the two films, and PET-MAD relaxed them, and then, with every mass set to 25 u, melted the middle of the stack at 5000 K, held it at 3200 K for 4.5 ps, cooled it to 1400 K in 9 ps and then to 100 K, and relaxed it. r²SCAN in VASP at 420 eV (PAW, Γ point, dipole correction) then relaxed it for up to 12 steps, towards 0.12 eV/Å. Atoms tagged 0 stayed where the potentials put them, and those tagged 2 moved as one body. A threshold shift is the vacuum step of a blank, which is the same stack with a layer of HfO₂, less this stack's. The learned potential is poor for open 4f shells, so it melted Y in place of Gd, and only the DFT relaxation tells the two apart. There Gd is trivalent, with its 4f electrons held in the core, so their levels are left out of the gap. Our DFT code has no PAW file of Eu, Gd or Yb with 4f in the core, so VASP calculated these cells. The undoped ones are our DFT code's.", "check_against_measurements": "This method missed its check: for six elements, differences between mean shifts were 0.32 V off, where 0.25 was allowed and predicting no change gives 0.44. That supports a large change's direction, and not its size. The other quantities are unchecked. Measured with Gd alone, in other stacks: about −0.35 V from a cap of unknown dose, though +0.11 V without the gate's silicon overlayer (Caraveo-Frescas et al., Applied Physics Letters, 2012).", "limits": "There is no silicon channel, gate metal or fixed charge, and the layer was put at the interface by hand. The potentials have no explicit long-range electrostatics. PET-MAD's energies favour large dipoles more than r²SCAN's do, so it probably exaggerates differences between layers. The slab's free faces can set its gap. The melt's height is fixed by an assumed volume for each oxide, which the added thickness mostly repeats.", "note": "This is one small glass. Its step scatters from glass to glass by 0.6 to 1.2 V, depending on the layer, so only the mean of many is a prediction. A state's shares are of its weight inside VASP's PAW spheres, and another division would give other shares.", "zero_of_the_shifts": "The blank only adds HfO₂ to HfO₂, which should shift nothing, yet its vacuum step lies 0.26 ± 0.05 V from that of the stack with no layer, for an unknown cause. So the zero of these shifts is unsure by about that much, and those from the blank were mostly more negative than the measured ones.", "threshold_shift_of_all_cells_V": {"mean": -0.617, "standard_error": 0.077, "cells": 128, "mean_from_the_stack_with_no_layer": -0.352}, "r2SCAN": {"vacuum_step_hafnia_less_silica_eV": -0.295, "slab_gap_eV": 4.206, "highest_filled_state_shares": {"O": 0.93, "Si": 0.0, "Hf": 0.03, "Gd": 0.01, "La": 0.03}, "lowest_empty_state_shares": {"O": 0.36, "Si": 0.11, "Hf": 0.23, "Gd": 0.23, "La": 0.07}, "threshold_shift_V": -0.502, "largest_force_left_eV_per_angstrom": 0.121, "dopants": {"Gd": {"effective_coordination_number": 4.88, "oxygen_bond_angstrom": 2.251, "share_of_its_oxygens_on_Si": 0.12, "share_of_its_oxygens_on_Hf": 0.82}, "La": {"effective_coordination_number": 4.33, "oxygen_bond_angstrom": 2.367, "share_of_its_oxygens_on_Si": 0.06, "share_of_its_oxygens_on_Hf": 0.82}}, "Si_O_Si_bridges": 47, "oxygens_on_one_Si": 3, "O_O_bonds": 0}, "structure_from_the_learned_potentials": {"cell_angstrom": [10.5, 10.5, 29.0], "elements": "O Si O O Si O O O Si O O O Si Si O O Si O O Si Si Si O O O O O O O Si Si O O Si O Si Si O Si O O O O O O O Si O O Si O Si O Si O Si O O O Si O O O Si O O Si Si O O O O O O Hf O O Hf O Hf O Hf O O Hf O O O O O O Hf O O Hf Hf O O Hf O Hf O O O O O O Hf Hf Hf O Hf O Hf Hf O Hf O O O O Hf O O O Hf Hf O O Hf O O O Hf O O Hf O O O Hf O O O Gd O La O O O O La Gd O Gd La O O La O Gd O O O", "tags": "11101001111001111000000001101101110011010000100011111010011010010000101122212222121121212211212111112211211111222112112211221221122212111222122111111111111111111111", "positions_angstrom": [[0.404, 8.478, 12.497], [9.737, 9.388, 11.798], [5.977, 6.19, 8.868], [5.727, 4.44, 7.102], [2.925, 8.056, 10.793], [9.86, 3.636, 5.703], [4.069, 10.345, 7.441], [7.565, 7.813, 10.197], [0.688, 1.822, 11.858], [6.872, 3.906, 9.505], [0.144, 5.894, 12.145], [3.89, 1.062, 5.099], [5.192, 7.603, 5.887], [6.13, 0.978, 10.652], [1.032, 3.436, 11.616], [3.223, 5.725, 8.889], [1.666, 6.197, 9.01], [2.062, 2.992, 5.451], [9.553, 6.292, 5.861], [6.739, 4.906, 8.26], [4.602, 10.347, 5.896], [10.162, 10.208, 6.329], [0.714, 2.523, 7.639], [4.682, 3.587, 5.015], [3.867, 2.398, 7.357], [8.336, 8.91, 12.448], [2.216, 1.264, 12.146], [0.279, 1.008, 5.531], [8.878, 2.305, 8.875], [8.51, 8.628, 9.163], [3.622, 2.554, 5.738], [1.705, 7.649, 9.795], [4.756, 1.251, 11.587], [7.011, 8.55, 11.55], [6.201, 0.14, 6.064], [4.479, 6.776, 8.73], [1.082, 7.019, 12.852], [0.44, 1.498, 10.169], [4.22, 1.172, 8.383], [3.126, 1.08, 9.572], [7.399, 4.626, 5.127], [4.439, 8.884, 5.189], [8.222, 4.952, 7.574], [5.248, 6.187, 5.092], [5.664, 1.257, 9.123], [1.017, 6.368, 7.568], [5.783, 4.693, 5.51], [9.318, 7.638, 8.196], [0.764, 3.981, 16.266], [0.106, 4.629, 11.135], [3.094, 9.567, 11.274], [3.265, 0.65, 11.118], [9.97, 0.467, 12.207], [8.778, 4.847, 6.027], [6.488, 9.974, 10.947], [7.301, 9.563, 6.566], [8.658, 9.953, 5.788], [1.942, 10.077, 15.303], [2.618, 7.14, 12.139], [10.303, 7.266, 6.952], [7.349, 1.977, 11.05], [10.142, 0.188, 7.883], [4.367, 7.405, 7.257], [8.112, 3.065, 10.073], [7.586, 9.566, 8.169], [0.325, 8.695, 6.298], [10.347, 1.604, 8.65], [0.586, 2.57, 6.023], [9.09, 4.004, 10.972], [6.732, 8.081, 6.164], [9.588, 9.346, 10.178], [4.302, 7.768, 9.996], [8.74, 9.414, 21.971], [5.241, 6.691, 22.17], [1.742, 8.165, 23.556], [8.81, 8.59, 19.207], [3.483, 1.769, 23.98], [10.488, 0.329, 22.45], [5.234, 4.162, 21.974], [10.488, 5.578, 22.457], [6.036, 2.817, 15.634], [5.243, 8.164, 23.56], [3.486, 5.309, 20.439], [1.85, 5.79, 18.4], [6.989, 0.327, 22.457], [5.118, 6.622, 18.913], [6.987, 1.767, 23.985], [0.349, 1.077, 17.06], [10.491, 9.46, 23.923], [1.739, 6.69, 22.168], [3.605, 2.422, 15.008], [10.017, 2.858, 17.383], [1.738, 1.441, 22.164], [10.471, 5.265, 20.311], [8.735, 2.914, 23.561], [1.761, 0.775, 18.995], [4.038, 3.036, 19.111], [5.936, 7.79, 12.402], [6.884, 0.745, 16.045], [3.062, 1.26, 17.373], [1.735, 2.913, 23.557], [6.994, 9.46, 23.933], [5.028, 9.691, 18.74], [1.668, 9.406, 18.214], [3.491, 7.021, 23.98], [5.788, 1.517, 17.66], [6.597, 2.953, 19.969], [5.265, 4.571, 19.766], [8.74, 0.121, 19.365], [4.36, 2.864, 16.918], [10.488, 1.766, 23.981], [3.489, 5.578, 22.455], [8.74, 6.691, 22.169], [4.7, 6.189, 17.049], [1.775, 4.414, 19.81], [8.738, 1.444, 22.168], [1.566, 5.86, 16.356], [8.776, 2.619, 15.67], [3.493, 9.463, 23.931], [10.492, 7.018, 23.984], [1.133, 2.793, 18.898], [8.351, 3.908, 19.89], [5.246, 9.411, 21.975], [5.239, 1.44, 22.171], [7.069, 5.519, 20.343], [8.742, 8.164, 23.558], [6.988, 5.576, 22.458], [5.721, 4.417, 17.705], [5.509, 9.975, 15.686], [3.488, 0.327, 22.454], [6.979, 4.209, 23.934], [1.745, 9.412, 21.97], [3.351, 0.642, 20.268], [5.235, 2.915, 23.559], [6.947, 0.226, 20.32], [0.126, 0.203, 20.175], [5.213, 1.126, 19.511], [8.73, 4.163, 21.976], [6.993, 7.017, 23.985], [1.736, 4.162, 21.974], [8.913, 1.434, 13.926], [10.481, 4.209, 23.931], [3.484, 4.212, 23.932], [6.134, 6.238, 15.704], [1.68, 1.7, 15.255], [6.978, 1.384, 13.786], [4.708, 6.55, 13.727], [8.695, 4.436, 17.939], [3.293, 7.398, 16.321], [0.298, 2.184, 13.523], [0.159, 7.147, 16.991], [0.016, 9.312, 16.175], [7.335, 4.432, 16.217], [1.361, 6.642, 14.379], [5.172, 2.595, 13.572], [6.333, 8.253, 19.896], [5.314, 4.615, 13.16], [0.695, 5.151, 9.733], [0.409, 7.646, 19.315], [9.083, 2.19, 19.159], [3.649, 9.617, 16.768], [8.81, 10.388, 14.994], [8.149, 0.102, 17.495], [3.451, 4.738, 16.429]]}, "structure_after_r2SCAN": {"cell_angstrom": [10.5, 10.5, 29.0], "elements": "O Si O O Si O O O Si O O O Si Si O O Si O O Si Si Si O O O O O O O Si Si O O Si O Si Si O Si O O O O O O O Si O O Si O Si O Si O Si O O O Si O O O Si O O Si Si O O O O O O Hf O O Hf O Hf O Hf O O Hf O O O O O O Hf O O Hf Hf O O Hf O Hf O O O O O O Hf Hf Hf O Hf O Hf Hf O Hf O O O O Hf O O O Hf Hf O O Hf O O O Hf O O Hf O O O Hf O O O Gd O La O O O O La Gd O Gd La O O La O Gd O O O", "tags": "11101001111001111000000001101101110011010000100011111010011010010000101122212222121121212211212111112211211111222112112211221221122212111222122111111111111111111111", "positions_angstrom": [[0.361, 8.441, 12.472], [9.706, 9.381, 11.807], [5.974, 6.188, 8.863], [5.727, 4.44, 7.102], [2.896, 8.068, 10.767], [9.86, 3.636, 5.703], [4.069, 10.345, 7.441], [7.545, 7.798, 10.186], [0.651, 1.835, 11.855], [6.882, 3.908, 9.501], [0.124, 5.861, 12.14], [3.89, 1.062, 5.099], [5.192, 7.603, 5.887], [6.105, 0.971, 10.657], [1.091, 3.427, 11.544], [3.225, 5.719, 8.892], [1.666, 6.194, 9.006], [2.062, 2.992, 5.451], [9.553, 6.292, 5.861], [6.739, 4.906, 8.26], [4.602, 10.347, 5.896], [10.162, 10.208, 6.329], [0.714, 2.523, 7.639], [4.682, 3.587, 5.015], [3.867, 2.398, 7.357], [8.292, 8.899, 12.431], [2.178, 1.262, 12.156], [0.279, 1.008, 5.531], [8.87, 2.3, 8.847], [8.501, 8.621, 9.167], [3.622, 2.554, 5.738], [1.688, 7.659, 9.758], [4.722, 1.245, 11.565], [6.967, 8.539, 11.533], [6.201, 0.14, 6.064], [4.479, 6.776, 8.73], [1.056, 7.001, 12.837], [0.402, 1.482, 10.174], [4.22, 1.172, 8.383], [3.106, 1.095, 9.556], [7.399, 4.626, 5.127], [4.439, 8.884, 5.189], [8.222, 4.952, 7.574], [5.248, 6.187, 5.092], [5.657, 1.266, 9.118], [1.017, 6.368, 7.568], [5.783, 4.693, 5.51], [9.318, 7.638, 8.196], [0.601, 4.074, 16.288], [0.121, 4.607, 11.12], [3.036, 9.58, 11.246], [3.223, 0.663, 11.108], [9.959, 0.446, 12.225], [8.778, 4.847, 6.027], [6.459, 9.964, 10.916], [7.301, 9.563, 6.566], [8.658, 9.953, 5.788], [1.716, 10.114, 15.32], [2.583, 7.139, 12.1], [10.303, 7.266, 6.952], [7.345, 1.956, 11.031], [10.142, 0.188, 7.883], [4.367, 7.405, 7.257], [8.113, 3.045, 10.064], [7.586, 9.566, 8.169], [0.325, 8.695, 6.298], [10.347, 1.604, 8.65], [0.586, 2.57, 6.023], [9.112, 3.961, 10.962], [6.732, 8.081, 6.164], [9.567, 9.343, 10.182], [4.278, 7.799, 9.964], [8.585, 9.412, 21.939], [5.086, 6.69, 22.138], [1.586, 8.164, 23.524], [8.752, 8.705, 19.123], [3.328, 1.768, 23.948], [10.332, 0.327, 22.418], [5.079, 4.16, 21.941], [10.332, 5.576, 22.425], [5.909, 2.854, 15.626], [5.088, 8.163, 23.528], [3.338, 5.294, 20.419], [1.703, 5.888, 18.413], [6.834, 0.326, 22.425], [4.958, 6.65, 18.941], [6.831, 1.765, 23.953], [0.221, 1.139, 17.142], [10.336, 9.459, 23.891], [1.584, 6.689, 22.136], [3.458, 2.499, 15.025], [9.877, 2.929, 17.388], [1.582, 1.44, 22.132], [10.3, 5.305, 20.294], [8.58, 2.912, 23.529], [1.615, 0.856, 18.984], [3.952, 3.039, 19.081], [5.864, 7.8, 12.36], [6.769, 0.846, 16.024], [2.913, 1.326, 17.361], [1.58, 2.911, 23.525], [6.839, 9.459, 23.901], [4.905, 9.734, 18.73], [1.557, 9.47, 18.243], [3.335, 7.02, 23.948], [5.659, 1.555, 17.645], [6.474, 2.986, 19.944], [5.125, 4.578, 19.76], [8.608, 0.217, 19.358], [4.238, 2.903, 16.926], [10.332, 1.765, 23.949], [3.333, 5.576, 22.423], [8.584, 6.69, 22.137], [4.552, 6.21, 17.093], [1.6, 4.494, 19.801], [8.582, 1.442, 22.136], [1.448, 5.93, 16.371], [8.686, 2.629, 15.64], [3.338, 9.462, 23.899], [10.337, 7.017, 23.952], [1.011, 2.878, 18.889], [8.21, 3.963, 19.874], [5.091, 9.41, 21.943], [5.084, 1.438, 22.139], [6.921, 5.542, 20.322], [8.586, 8.163, 23.526], [6.833, 5.575, 22.426], [5.598, 4.468, 17.689], [5.37, 10.124, 15.63], [3.333, 0.326, 22.422], [6.823, 4.208, 23.902], [1.59, 9.411, 21.938], [3.212, 0.698, 20.242], [5.08, 2.914, 23.527], [6.818, 0.257, 20.292], [-0.007, 0.255, 20.166], [5.084, 1.166, 19.495], [8.574, 4.162, 21.944], [6.837, 7.016, 23.953], [1.58, 4.16, 21.942], [8.797, 1.476, 13.881], [10.325, 4.208, 23.898], [3.328, 4.211, 23.899], [5.985, 6.368, 15.757], [1.519, 1.756, 15.272], [6.882, 1.502, 13.748], [4.61, 6.666, 13.79], [8.546, 4.461, 17.91], [3.187, 7.41, 16.282], [0.158, 2.285, 13.44], [0.048, 7.209, 16.95], [-0.235, 9.403, 16.305], [7.209, 4.518, 16.145], [1.353, 6.606, 14.348], [5.008, 2.66, 13.555], [6.197, 8.287, 19.885], [5.238, 4.718, 13.269], [0.68, 5.162, 9.718], [0.34, 7.766, 19.372], [8.977, 2.261, 19.173], [3.498, 9.665, 16.745], [8.658, 10.443, 14.951], [8.048, 0.226, 17.476], [3.3, 4.764, 16.504]]}, "run_times": ["melt and quench of 2 cells with the learned potential PET-MAD, 64 runs (164 atoms): 2,233 to 5,214 s each on 4 vCPUs (AMD EPYC, Intel Xeon).", "r²SCAN relaxation in VASP, 128 runs (164 atoms): 1,324 to 6,794 s each on 16 vCPUs (AMD EPYC, Intel Xeon).", "HSE06 single point in VASP, 4 runs (164 atoms): 1,535 to 2,508 s each on 16 vCPUs (AMD EPYC)."]}